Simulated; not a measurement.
{"formula": "CaSc2Te4", "space_group": "Cmcm", "property": "electric field gradients and quadrupole couplings", "method": {"name": "r²SCAN+rVV10", "program": "dft", "known_error": "In our tests on 74 crystals, 83 quadrupole couplings of various elements lay typically 10% from the measured ones, and within 25% four times in five, though small ones can be far off."}, "notes": ["The gradients are for atoms at rest. Vzz is the tensor's principal value of largest size. A coupling is the size of eQVzz/h, for the isotope's tabulated quadrupole moment Q (Stone, IAEA, INDC(NDS)-0833, 2021). A site's number counts its element's sites in the structure's order.", "Spin–orbit coupling is left out, which can move the gradients at and beside Te. In our tests it moved some heavy elements' by next to nothing, and Bi's in Bi₂Se₃ by over half.", "The remaining notes are on the crystal's structure and ground state.", "With spin–orbit coupling a gap in r²SCAN+rVV10 is usually too narrow, so it needn't be nearer the real one than the gap without."], "caution": "The crystal's structure or ground state is in some doubt; see the notes after the results.", "structure": {"cell": {"a": 4.175, "b": 13.711, "c": 14.478}, "sites": [["Ca", "4c", 0, 0.1149, 0.25], ["Sc", "8f", 0, 0.3661, 0.0684], ["Te", "4a", 0, 0, 0], ["Te", "4c", 0, 0.4472, 0.25], ["Te", "8f", 0, 0.2727, 0.6149]], "relaxed_in": "r²SCAN+rVV10", "starting_structure": "a calculated one from the Alexandria database"}, "values": {"sites": {"Ca": {"Vzz_1e21_V_per_m2": 2.34, "asymmetry": 0.37, "isotope": "43Ca", "quadrupole_coupling_size_MHz": 2.31, "highest_NQR_line_MHz": 0.488}, "Sc": {"Vzz_1e21_V_per_m2": -1.73, "asymmetry": 0.16, "Vzz_axis": "towards a neighbouring Te", "isotope": "45Sc", "quadrupole_coupling_size_MHz": 9.2, "highest_NQR_line_MHz": 1.97}, "Te1": {"Vzz_1e21_V_per_m2": -9.88, "asymmetry": 0.46}, "Te2": {"Vzz_1e21_V_per_m2": -7.98, "asymmetry": 0.2}, "Te3": {"Vzz_1e21_V_per_m2": -3.38, "asymmetry": 0.47}}}, "ground_state": {"method": "r²SCAN+rVV10", "program": "dft", "energy_above_hull_meV_per_atom": 41, "magnetic_order": "none"}, "notes_on_the_results": {"notes": ["The remaining notes are on the crystal's structure and ground state.", "Another structure of this formula, one built by analogy in space group Pnma, lies 16 meV per atom below the crystal.", "In r²SCAN+rVV10, a gap as narrow as this crystal's is often half the real one, or less."]}, "run_times": {"this_property": ["r²SCAN+rVV10 single point with electric field gradients (14 atoms, 96 k-points): 33 s on 4 vCPUs (Intel Xeon)."]}}